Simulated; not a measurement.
{"formula": "SrAu3Ge", "space_group": "P4/nmm", "property": "electron–phonon coupling and superconductivity", "method": {"name": "An attempt at harmonic phonons and their coupling to the electrons by linear response in PBEsol, with spin–orbit coupling", "program": "dft", "known_error": "In our tests on 11 heavy superconductors it gave 0.4 to 3.4 times the measured transition temperatures, and typically 0.8 times."}, "notes": ["The second relaxation has no spin–orbit coupling.", "It's in PBEsol since we don't run r²SCAN's linear response with spin–orbit coupling."], "values": {"electron_phonon_coupling_lambda": null, "superconducting_temperature_K": null}, "structure": {"origin_choice": 2, "cell": {"a": 6.306, "c": 5.568}, "sites": [["Sr", "2a", 0.75, 0.25, 0], ["Au", "2c", 0.25, 0.25, 0.1756], ["Au", "4e", 0, 0, 0.5], ["Ge", "2c", 0.25, 0.25, 0.7309]], "relaxed_in": "r²SCAN", "starting_structure": "a measured one from the Crystallography Open Database"}, "ground_state": {"method": "r²SCAN", "program": "dft", "energy_above_hull_meV_per_atom": 0, "magnetic_order": "none"}, "notes_on_the_results": {"notes": ["No value is given. In PBEsol it has an imaginary harmonic phonon, of 1.4i meV at q = (0.5, 0.5, 0.5) in the reciprocal axes of the cell that is given, which is small enough to be an error of the meshes or the functional. Over the two modes of that frequency, Au has 90% of the atoms' mean square displacement. That displacement is 92% in the plane of a and b. Of the mean square motion between Au and its nearest neighbours (Ge), 1% is along the bonds and the rest across them. There were 2 runs, in which the phonons' mesh, the k-points and the Fermi surface's mesh stood for supercells of the following widths. At 12, 37 and 100 Å, a calculated phonon was imaginary, at 1.4i meV. At 12, 50 and 100 Å, the same happened. For the linear response, the crystal was first relaxed again in PBEsol, where its volume is 2.8% smaller."]}, "run_times": {"this_property": ["PBEsol single point, 2 runs (10 atoms): 6 s (48 k-points) and 13 s (384 k-points) on 4 vCPUs (AMD EPYC).", "PBEsol relaxation (10 atoms, 180 k-points, 6 steps): 10 s on 4 vCPUs (AMD EPYC).", "PBEsol+SOC DFPT electron–phonon coupling with its ground state, Boltzmann resistivity and Eliashberg equations, completed despite an imaginary phonon, 2 runs (10 atoms, 8-point q-mesh, 4,096-point fine k- and q-mesh): 1.9 h (512 k-points) and 2.0 h (216 k-points) on 60 vCPUs (Intel Xeon).", "Together these used 233 vCPU-hours."]}}